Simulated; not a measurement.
{"formula": "Li3HoSb2", "space_group": "P-3m1", "property": "doping limits", "method": {"name": "r²SCAN supercells of the charged native defects, at one k-point, corrected for their size, and set against HSE06's band edges", "program": "VASP 6.6.1, with our DFT code for the band edges and the permittivity, and pydefect 0.10.1 for the correction", "known_error": "Where two crystals' limits differed by 0.75 eV or more, the one with the lower value had reached the higher measured carrier density in 26 of 26 p-type pairs, mostly against three oxides, and 36 of 47 n-type ones, and in wide gaps the limits can be too hopeful by 0.7 eV or more."}, "notes": ["A limit is the Fermi level at which the first of these native defects costs nothing, and says nothing of whether a dopant dissolves or is shallow.", "The remaining notes are on the crystal's structure and ground state.", "Ho is calculated as trivalent, with its 4f electrons held in the core, so their moment and levels are left out. Its PAW file is pslibrary's, regenerated with an added f projector that was set by agreement with VASP.", "The ground state's values with spin–orbit coupling are our DFT code's without it, plus the changes that VASP finds in r²SCAN, since our DFT code can't add it with our PAW files that hold 4f electrons in the core."], "caution": "The crystal's structure or ground state is in some doubt; see the notes after the results.", "structure": {"cell": {"a": 4.519, "c": 7.15}, "sites": [["Li", "1a", 0, 0, 0], ["Li", "2d", "1/3", "2/3", 0.1478], ["Ho", "1b", 0, 0, 0.5], ["Sb", "2d", "1/3", "2/3", 0.7469]], "relaxed_in": "r²SCAN", "starting_structure": "a calculated one from the Materials Project"}, "values": {"host_band_gap_eV": 0.14, "p_type_limit_above_valence_band_eV": -1.12, "n_type_limit_below_conduction_band_eV": -0.56, "growth_for_these_limits": "the best for each doping"}, "ground_state": {"method": "r²SCAN", "program": "our DFT code", "energy_above_hull_meV_per_atom": 0, "magnetic_order_without_4f_moments": "none"}, "notes_on_the_results": {"notes": ["The limits are from vacancies of Li, Ho and Sb; interstitial Li, Ho and Sb; the antisites Sb on Li, Sb on Ho, Li on Sb, Ho on Sb, Ho on Li and Li on Ho. Net charges are in brackets, with any spin. With its electrons paired, each is taken at its usual charges, or, if it has none, at growing charges of both signs, up to one that is too great for it, and beyond 4 only as far as its ions' full charges lead. Unpaired electrons are tried where one of those states has a level for them. A listed state needn't be the defect's stable one anywhere in the gap, and at a high charge may include carriers that the host traps beside it. The supercell has 54 atoms, and its images lie 10.6 Å apart. There, at one mean-value k-point, away from Γ, VASP relaxed 87 defect structures with PBEsol, and then, with r²SCAN, each defect's best at each charge that it held. A relaxation stops, often at its first step in the second functional, once it is predicted to gain under 4 meV more in the first or 8 meV in the second, and that gain is counted. One that runs out of steps may have up to 50 meV left. The size correction (after Kumagai and Oba) uses a static permittivity of 24 to 27 by axis, from our DFT code's perturbation theory with r²SCAN. That functional gives this crystal next to no gap, so the permittivity is a rough one, from a coarse k-mesh that avoids the points of high symmetry.", "Aligned by the mean electrostatic potential, HSE06's valence-band top lies 0.13 eV below r²SCAN's, and its conduction-band bottom 0.01 eV below r²SCAN's, whose gap is 0.02 eV with the supercell's settings. Since its bands meet or nearly do, r²SCAN's edges needn't be the same states as HSE06's, so whatever rests on them is rough. Spin–orbit coupling is left out, and may narrow that gap by up to a few tenths of an eV. The 4f electrons of Ho are held in the core, so any band edge, level or trapping that they would bring is left out. The chemical potentials are bounded by the crystal's competing phases, calculated in our DFT code with r²SCAN at 0 K. Any lower form of its own formula is ignored.", "p-type limit: −1.12 eV, counted from the valence-band top into the gap, and so inside the band. Only with the Fermi level there would Sb on Li (2+) and Ho on Li (2+) cost nothing. This is in the growth that favours p-type doping most, with chemical potentials, counted from the elements at 0 K, of −0.98 eV for Li, −2.77 eV for Ho and −0.03 eV for Sb, in equilibrium with solid Li₃Sb from the Materials Project.", "In that growth, with the Fermi level at the valence-band top, the formation energies, in the order in which the donors would pin it, are 2.25 eV for Sb on Li (2+), 2.25 eV for Ho on Li (2+), 1.52 eV for interstitial Li (+), 6.70 eV for interstitial Ho (3+), 4.53 eV for Li on Sb (2+), 6.48 eV for interstitial Ho (2+, spin 1/2), 3.34 eV for the Sb vacancy (+), 3.77 eV for interstitial Sb (+), 8.08 eV for Ho on Sb (2+, spin 1), 6.56 eV for interstitial Ho (+, spin 1) and 7.90 eV for Ho on Sb (+, spin 3/2). Where a defect costs more at a greater charge, by these energies it never takes that charge with the Fermi level in the gap. Sb on Li (2+) has 6 Li at 2.89 Å, 6 Sb at 3.24 Å and 2 Ho at 3.65 Å, where Li had 6 Li at 2.81 Å, 6 Sb at 3.18 Å and 2 Ho at 3.57 Å.", "n-type limit: −0.56 eV, counted from the conduction-band bottom into the gap, and so inside the band. Only with the Fermi level there would the Li vacancy (−) cost nothing. This is in the growth that favours n-type doping most, with chemical potentials, counted from the elements at 0 K, of −0.12 eV for Li, −0.19 eV for Ho and −2.61 eV for Sb, in equilibrium with solid Li₃Sb from the Materials Project and solid LiHoSb (structure by analogy). The limit depends on how stable solid LiHoSb really is, for which only a predicted structure was used.", "In that growth, with the Fermi level at the conduction-band bottom, the formation energies, in the order in which the acceptors would pin it, are 0.56 eV for the Li vacancy (−), 1.69 eV for Li on Ho (2−), 3.41 eV for the Ho vacancy (3−), 6.21 eV for Sb on Li (2−), 5.96 eV for interstitial Sb (−) and 6.09 eV for Sb on Li (−, spin 1/2). Where a defect costs more at a greater charge, by these energies it never takes that charge with the Fermi level in the gap. Around the Li vacancy (−), its 6 nearest Li (at first 2.81 Å away) move about 0.15 Å inwards, and its 6 nearest Sb (at first 3.18 Å away) move about 0.05 Å outwards.", "The Sb vacancy (3+), the Sb vacancy (2+), interstitial Sb (3+), interstitial Sb (2+), Sb on Li (4+), Sb on Li (3+), Sb on Ho (2+), Sb on Ho (+), Li on Sb (4+), Li on Sb (3+), Ho on Sb (4+) and Ho on Sb (3+) are left out, since each doesn't hold that charge here, and takes electrons from the valence band or from distant atoms. The Sb vacancy (3−), the Sb vacancy (−), the Sb vacancy (2−), interstitial Sb (3−), interstitial Sb (2−), Sb on Li (4−), Sb on Li (3−), Sb on Ho (2−), Sb on Ho (−), Li on Sb (2−), Li on Sb (−), Ho on Sb (2−) and Ho on Sb (−) are left out, since each doesn't hold that charge here, and gives electrons to the conduction band or to distant atoms. Whether a defect holds a charge was tested only in PBEsol or r²SCAN, so a state that is left out might be held with the Fermi level between r²SCAN's band edge and HSE06's. The p-type limit lies beyond r²SCAN's own band edge, so such a state could pin the Fermi level sooner. A hole or an electron in a wide orbital that is made of a band's own states is taken to move with that band's edge from r²SCAN to HSE06. The formation energies above include that change, which is −0.01 eV for interstitial Ho (+, spin 1). Far inside a band, a charge state that wasn't calculated can form first. So may one that the defect doesn't hold at the band's edge. Such a limit can therefore be too hopeful, by up to about 1 eV.", "The remaining notes are on the crystal's structure and ground state.", "The ground state's bands, in r²SCAN, touch or overlap only slightly, and that functional can close a real gap."]}, "run_times": {"this_property": ["Our DFT code, r²SCAN single point, 2 runs (6 atoms): 8 s (100 k-points) and 14 s (384 k-points) on 4 vCPUs (Intel Xeon).", "Our DFT code, HSE06 single point with band energies (6 atoms, 144 k-points, bands at 3 k-points): 39 s on 16 vCPUs (Intel Xeon).", "Our DFT code, r²SCAN single point with band energies (6 atoms, 196 k-points, bands at 4 k-points): 10 s on 4 vCPUs (Intel Xeon).", "Our DFT code, r²SCAN DFPT permittivity and Born charges with their ground state (6 atoms, 75 k-points): 3.1 min on 4 vCPUs (Intel Xeon).", "Our DFT code, r²SCAN DFPT Γ-point phonons with their ground state (6 atoms, 75 k-points): 7.6 min on 4 vCPUs (Intel Xeon).", "pydefect, finite-size charge corrections, 107 runs: 2 to 3 s each on 4 vCPUs, summing to 3.6 min.", "Its runs, timed or not, include those on the perfect crystal, and any on an element, but not those behind its hull of competing phases."]}}